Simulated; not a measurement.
{"property": "energy of a planar fault", "host": "InAs", "host_structure": "zinc-blende", "fault": "coherent twin boundary on (1 1 1)", "condition": "+3% of normal strain", "series": ["The coherent twin boundary on (1 1 1) in zinc-blende InAs, by normal strain"], "definition": "The energy is the excess over the perfect crystal, for each unit of the fault's area. The twin is a rotated one, which keeps the crystal's polarity. The strain lies along the normal, with the plane's lattice held. Every functional's energy is at r²SCAN's constant normal stress, and counts the work done against that, which is most of the strain's effect, so their agreement on it says little.", "method": "r²SCAN, with plane waves and PAW, in a periodic cell of 40 atoms with no vacuum, and two boundaries in its 73 Å. The stacking defines the structure, so none was searched for. The atoms and the cell relaxed along the normal, keeping the threefold symmetry. The plane waves faded out smoothly about a cutoff of 390 eV, with Gaussian smearing of 0.01 eV, and energies are taken to zero width. It was relaxed on 6×6×1 k-points, and its energy is on 11×11×1. The DFT code's search for lower electronic states ran on each final structure, and included magnetic ones. HSE06, PBEsol and LDA repeated it as single points on r²SCAN's structures, at 300, 300 and 300 eV. The structures were scaled by 0.996 for PBEsol and 0.986 for LDA, which brings the pure host to that functional's own volume. HSE06 took the coarser mesh, and its energies add r²SCAN's change from that to the finer one. TASK gave band edges alone. There is no spin–orbit coupling, and no vibration or temperature. Neighbours are listed out to 3.23 Å, or to 1.22 times the nearest one's distance if that is more.", "known_errors": "Against measured intrinsic, I2 and single Shockley faults in 20 semiconductors, the median error was 10% (6 mJ/m²) in r²SCAN, 11% in HSE06, 18% in PBEsol and 29% in LDA. r²SCAN missed by a factor of 1.7 to 4.6 in ZnO, where it was low, and in GaN, InN, BeO, ZnS and ZnSe, where it was high. Other stackings' energies weren't checked. Cells half as long again moved 14 faults' energies by 1.2 mJ/m² (0.5%) on average, and at most by 9 (2.5%). The effect of strain or of carriers hasn't been checked against measurements.", "fault_energy_mJ_per_m2": {"r2SCAN": 11.8, "HSE06": 10.8, "PBEsol": 13.6, "LDA": 14.9}, "agreement": "The methods agree on the sign. They span 4.1, or 32% of their mean size.", "band_edges": {"about": "These are one-electron levels of the repeated cell, with no exciton. Each shift is from the perfect crystal's edge, aligned by the atoms' potentials midway between faults, and a narrowing over the gap means that the bands overlap. r²SCAN looked for the edges at the crystal's valleys and along lines of the plane's zone, and the other functionals took its best k-points, which are in the cell's first two reciprocal vectors. A share is a level's within 4 Å of a fault's middle, where 20% of the atoms lie. A level that the fault binds weakly or repels depends on the faults' spacing, and on the field that their steps of potential leave between them. A shift away from the gap comes from the repetition, and a lone fault has none. Against 12 measured falls of an exciton's energy at stacking faults, HSE06's narrowing had a median error of 23% (0.03 eV). It was within 15% for six of seven faults in 4H-SiC and 78% too large for the (4,1) fault, and 31 to 52% too small in GaN, ZnO and GaAs. Other boundaries' levels weren't checked. Cells half as long again moved five narrowings by 0.02 eV (14%) on average, and more than doubled 3C-SiC's, which is polar.", "HSE06": {"perfect_gap_eV": 0.116, "narrowing_eV": -0.006, "last_filled_level": {"shift_eV": 0.003, "share_near_a_fault": 0.24, "k_in_the_plane": [0.0, 0.0]}, "first_empty_level": {"shift_eV": 0.008, "share_near_a_fault": 0.19, "k_in_the_plane": [0.0, 0.0]}}, "TASK": {"perfect_gap_eV": 0.425, "narrowing_eV": -0.007, "last_filled_level": {"shift_eV": 0.002, "share_near_a_fault": 0.23, "k_in_the_plane": [0.0, 0.0]}, "first_empty_level": {"shift_eV": 0.009, "share_near_a_fault": 0.19, "k_in_the_plane": [0.0, 0.0]}}, "agreement_on_the_narrowing": "Every method is within 0.01 of zero."}, "rise_in_an_electron's_potential_energy_across_the_fault_towards_the_cation_face_eV": {"r2SCAN": 0.008, "HSE06": 0.01, "PBEsol": 0.005, "LDA": 0.004}, "at_the_fault_r2SCAN": {"energy_for_each_cell_of_the_plane_meV": 11.9, "area_of_that_cell_ang2": 16.16, "on_the_coarser_mesh_mJ_per_m2": 11.0, "expansion_along_the_normal_ang": 0.001, "layers_by_cubic_or_hexagonal_stacking": "ccccchccccccccchcccc", "nearest_inequivalent_atoms": [{"element": "In", "height_ang": -4.99, "stacking": "cubic", "neighbours_ang": "3 As at 2.664, 1 As at 2.694", "bader_charge_e": 0.84}, {"element": "As", "height_ang": -2.29, "stacking": "cubic", "neighbours_ang": "3 In at 2.665, 1 In at 2.694", "bader_charge_e": -0.84}, {"element": "In", "height_ang": -1.35, "stacking": "hexagonal", "neighbours_ang": "3 As at 2.665, 1 As at 2.704", "bader_charge_e": 0.84}, {"element": "As", "height_ang": 1.35, "stacking": "hexagonal", "neighbours_ang": "3 In at 2.664, 1 In at 2.704", "bader_charge_e": -0.84}, {"element": "In", "height_ang": 2.29, "stacking": "cubic", "neighbours_ang": "3 As at 2.664, 1 As at 2.694", "bader_charge_e": 0.84}, {"element": "As", "height_ang": 4.98, "stacking": "cubic", "neighbours_ang": "3 In at 2.664, 1 In at 2.694", "bader_charge_e": -0.84}]}, "perfect_crystal_r2SCAN": {"space_group": "F-43m (216)", "unstrained_cell_to_which_the_indices_refer": {"a_ang": 6.109, "b_ang": 6.109, "c_ang": 6.109, "alpha": 90.0, "beta": 90.0, "gamma": 90.0}, "bulk_modulus_at_fixed_shape_and_sites_GPa": 57, "unstrained_gap_eV": 0.09, "stress_xx_yy_zz_GPa_tension_positive": [0.8, 0.8, 3.1], "atoms": [{"element": "As", "neighbours_ang": "3 In at 2.665, 1 In at 2.694", "bader_charge_e": -0.84}, {"element": "In", "neighbours_ang": "3 As at 2.665, 1 As at 2.694", "bader_charge_e": 0.84}]}, "structure_r2SCAN": {"space_group": "P6_3mc (186)", "cell_ang": [[4.32, 0.0, 0.0], [2.16, 3.741, 0.0], [0.0, 0.0, 72.66]], "atoms_ang": ["In 0.000 0.000 -0.002", "As 0.000 0.000 2.694", "In 4.320 2.494 3.631", "As 4.320 2.494 6.326", "In 2.160 1.247 7.263", "As 2.160 1.247 9.958", "In 0.000 0.000 10.895", "As 0.000 0.000 13.591", "In 4.320 2.494 14.527", "As 4.320 2.494 17.222", "In 2.160 1.247 18.161", "As 2.160 1.247 20.865", "In 4.320 2.494 21.801", "As 4.320 2.494 24.495", "In 0.000 0.000 25.432", "As 0.000 0.000 28.127", "In 2.160 1.247 29.064", "As 2.160 1.247 31.759", "In 4.320 2.494 32.696", "As 4.320 2.494 35.392", "In 0.000 0.000 36.328", "As 0.000 0.000 39.024", "In 2.160 1.247 39.961", "As 2.160 1.247 42.656", "In 4.320 2.494 43.593", "As 4.320 2.494 46.288", "In 0.000 0.000 47.225", "As 0.000 0.000 49.921", "In 2.160 1.247 50.857", "As 2.160 1.247 53.552", "In 4.320 2.494 54.491", "As 4.320 2.494 57.195", "In 2.160 1.247 58.131", "As 2.160 1.247 60.825", "In 0.000 0.000 61.762", "As 0.000 0.000 64.457", "In 4.320 2.494 65.394", "As 4.320 2.494 68.089", "In 2.160 1.247 69.026", "As 2.160 1.247 71.722"]}, "run_times": ["r²SCAN relaxation of the perfect crystal, in the DFT code (2 atoms): 10 s on 8 vCPUs (AMD EPYC).", "r²SCAN relaxation of a fault, with single points of it and of the perfect crystal, in the DFT code (40 atoms): 505 s on 16 vCPUs (AMD EPYC).", "HSE06 single points on r²SCAN's structures, in the DFT code (40 atoms): 578 s on 16 vCPUs (AMD EPYC).", "PBEsol search for the perfect crystal's volume, in the DFT code (2 atoms): 4 s on 8 vCPUs (AMD EPYC).", "PBEsol single points on r²SCAN's structures, in the DFT code (40 atoms): 173 s on 16 vCPUs (AMD EPYC).", "LDA search for the perfect crystal's volume, in the DFT code (2 atoms): 4 s on 8 vCPUs (AMD EPYC).", "LDA single points on r²SCAN's structures, in the DFT code (40 atoms): 403 s on 16 vCPUs (Intel Xeon Platinum 8488C).", "TASK single points on r²SCAN's structures, in the DFT code (40 atoms): 676 s on 16 vCPUs (AMD EPYC)."]}